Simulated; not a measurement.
{"formula": "MgHf2ZrN4", "space_group": "Imma", "property": "band gap", "method": {"name": "HSE06, without phonons or spin–orbit coupling", "program": "dft", "known_error": "In our tests HSE06 closed several narrow gaps, of up to 0.3 eV, and an optical one of 0.75 eV. A zero can also be false where the real crystal has a lower symmetry."}, "notes": ["The calculation keeps the crystal's symmetry, so it could miss a gap that needs orbitals or charges to order, or atoms to pair."], "structure": {"cell": {"a": 6.381, "b": 6.386, "c": 9.01}, "sites": [["Mg", "4a", 0, 0, 0], ["Hf", "4b", 0, 0, 0.5], ["Hf", "4c", 0.25, 0.25, 0.25], ["Zr", "4d", 0.25, 0.25, 0.75], ["N", "8h", 0, 0.0053, 0.2492], ["N", "8i", 0.246, 0.25, 0.4978]], "relaxed_in": "r²SCAN", "starting_structure": "a calculated one from the Alexandria database"}, "values": {"band_gap_eV": 0.0}, "ground_state": {"method": "r²SCAN", "program": "dft", "energy_above_hull_meV_per_atom": 31, "band_gap_eV": 0.0, "band_gap_with_spin_orbit_eV": 0.0, "magnetic_order": "none"}, "run_times": {"this_property": ["HSE06 single point with band energies (16 atoms, 75 k-points, bands at 10 k-points): 30 s on 16 vCPUs (AMD EPYC)."]}}